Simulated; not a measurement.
{"formula": "Sr4SbAsO", "space_group": "I4mm", "property": "point defect", "of": {"defect": "C on Sb's site"}, "method": {"name": "r²SCAN+rVV10 supercell at one k-point, searched from several starting structures in PBEsol, corrected for its size, and set against HSE06's band edges", "program": "VASP 6.6.1, with our DFT code for the band edges and the permittivity, and pydefect 0.10.1 for the correction", "known_error": "Twenty-four acceptors' levels were 0.26 eV from measured ones on average, and mostly too deep; formation energies were 0.5 eV off for Schottky and Frenkel pairs, nearly all in halides, and a like calculation of neutral oxygen vacancies was 0.8 eV off."}, "notes": ["Charges from +3 to −1 were calculated, in a supercell of 56 atoms whose images lie 9.7 Å apart. There, at one mean-value k-point, away from Γ, VASP relaxed 19 defect structures with PBEsol, and then, with r²SCAN+rVV10, the best at each charge that the defect held. A relaxation stops, often at its first step in the second functional, once it is predicted to gain under 4 meV more in the first or 8 meV in the second, and that gain is counted. One that runs out of steps may have up to 50 meV left. The size correction (after Kumagai and Oba) uses a static permittivity of 14 to 21 by axis.", "The remaining notes are on the crystal's structure and ground state.", "The gap in r²SCAN+rVV10 is typically 20 to 30% too narrow, by our tests.", "With spin–orbit coupling a gap in r²SCAN+rVV10 is usually too narrow, so it needn't be nearer the real one than the gap without."], "caution": "Some of these results are doubtful; see the notes after them.", "values": {"stable_charges": null, "transition_levels": null, "formation_energy_with_fermi_level_at_valence_band_top_eV": null, "formation_energy_with_fermi_level_in_mid_gap_eV": null}, "structure": {"cell": {"a": 4.871, "c": 17.063}, "sites": [["Sr", "2a", 0, 0, 0], ["Sr", "2a", 0, 0, 0.3498], ["Sr", "4b", 0, 0.5, 0.1608], ["Sb", "2a", 0, 0, 0.8039], ["As", "2a", 0, 0, 0.5317], ["O", "2a", 0, 0, 0.1465]], "relaxed_in": "r²SCAN+rVV10", "starting_structure": "a calculated one, made by putting other elements into a structure from the Materials Project or the Crystallography Open Database and relaxing it with the learned potential PET-OMat"}, "ground_state": {"method": "r²SCAN+rVV10", "program": "our DFT code", "energy_above_hull_meV_per_atom": 0, "magnetic_order": "none"}, "notes_on_the_results": {"notes": ["The band edges are HSE06's, by our DFT code, 1.7 eV apart. Aligned by the mean electrostatic potential, HSE06's valence-band top lies 0.21 eV below r²SCAN+rVV10's, and its conduction-band bottom 0.09 eV above r²SCAN+rVV10's, whose gap is 1.44 eV with the supercell's settings. These values leave out spin–orbit coupling, which narrows the ground state's gap by 0.13 eV. Unless it is said below, a deep level stays put while those edges move, so its depth changes by that edge's shift.", "The defect's levels aren't settled, since at a charge of +3 a run didn't finish or didn't settle.", "The study goes on without counting those runs of the defect, so none of the numbers below is settled. As the Fermi level rises through the gap, the defect's charge goes from +3 to +2, then +1, then 0, then −1. (+3/+2) lies 0.10 eV above the valence-band top and 1.64 eV below the conduction-band bottom. (+2/+1) lies 0.50 eV above the valence-band top and 1.24 eV below the conduction-band bottom. (+1/0) lies 0.51 eV above the valence-band top and 1.23 eV below the conduction-band bottom. (0/−1) lies 1.01 eV above the valence-band top and 0.73 eV below the conduction-band bottom. A missing state could only deepen the acceptor level.", "At a charge of −1, it has 6 Sr at 2.74 to 3.48 Å, where Sb had 9 Sr at 3.35 to 3.53 Å (of which 3 Sr are now 3.71 to 4.17 Å away), and lies 0.7 Å off the site. At a charge of 0, with one unpaired electron and 80% of the atoms' spin on one C, it has 5 Sr at 2.65 to 3.05 Å, where Sb had 9 Sr at 3.35 to 3.53 Å (of which 4 Sr are now 3.62 to 4.24 Å away), and lies 0.7 Å off the site. At a charge of +1, with two unpaired electrons and 81% of the atoms' spin on one C, it has 4 Sr at 2.91 Å, where Sb had 9 Sr at 3.35 to 3.53 Å (of which 5 Sr are now 3.80 to 4.01 Å away), and lies 0.7 Å off the site. At a charge of +2, with one unpaired electron and 58% of the atoms' spin on one C, it has 1 As at 1.86 Å and 4 Sr at 2.59 Å, where Sb had 9 Sr at 3.35 to 3.53 Å (of which 5 Sr are now 5.31 to 6.42 Å away), and lies 3.0 Å off the site. At a charge of +3, with two unpaired electrons and 63% of the atoms' spin on one C, it has 1 As at 1.88 Å and 4 Sr at 2.59 Å, where Sb had 9 Sr at 3.35 to 3.53 Å (of which 5 Sr are now 5.21 to 6.31 Å away), and lies 2.8 Å off the site.", "Formation energy, not settled: 3.24 eV with the Fermi level in mid-gap (2.13 eV at the valence-band top and 2.51 eV at the conduction-band bottom), under the conditions of growth that favour the defect most, with chemical potentials, counted from the elements at 0 K, of −0.32 eV for C and −3.42 eV for Sb, in equilibrium with elemental Sr, solid Sr₄As₂O from the Materials Project, solid Sr₂C₃ from our own calculations and solid SrO from the Materials Project.", "At a charge of −1 the defect can capture a hole from the valence-band top, which frees 1.01 eV. Its luminescence isn't settled, since its levels aren't, so these numbers are only for information. The atoms then move, by 3.7 amu^½ Å in mass-weighted distance, and give 0.42 eV to phonons, so the emission peaks at 0.59 eV. Of that relaxation, 0.15 eV is the correction for the cell's size, mostly for the ions' polarisation beyond it. The motion and its forces are only those within the cell. By the forces that set off that motion, the phonons' mean energy is 24 meV, and so the Huang–Rhys factor is 17. That makes the band 0.24 eV wide at half its height in the cold, and 0.36 eV at 300 K. The two states' parabolas cross 0.21 eV up, which is the classical barrier to capture without light. Any error in HSE06's gap passes into these energies.", "At a charge of +3 at least one starting structure didn't settle, or rearranged the whole cell, and is left out. That near the valence-band top, and at so high a charge, (+3/+2) may not lie in the gap at all, given the error of the correction for the cell's size.", "Each charge's spin was chosen at a k-point that splits degenerate levels, and in PBEsol unless another came close there, so a higher one may be the true one. At a charge of +2 and +3 it has moved so far that it is really an interstitial beside a vacancy. Only the nearest neighbours are listed, so longer bonds may be left out."]}, "run_times": {"this_property": ["Our DFT code, r²SCAN single point, 2 runs (7 atoms): 9 s (75 k-points) and 14 s (243 k-points) on 4 vCPUs (AMD EPYC).", "Our DFT code, r²SCAN single point with band energies, 6 runs (7 atoms, 75 k-points): from 7 s (bands at 6 k-points) to 19 s (bands at 50 k-points) on 4 vCPUs (AMD EPYC), summing to 62 s.", "Our DFT code, HSE06 single point (7 atoms, 72 k-points): 33 s on 16 vCPUs (AMD EPYC).", "Our DFT code, r²SCAN single point with band energies (7 atoms, 147 k-points, bands at 4 k-points): 13 s on 4 vCPUs (Intel Xeon).", "Our DFT code, r²SCAN DFPT Γ-point phonons, permittivity and Born charges with their ground state (7 atoms, 72 k-points, 576-point k-mesh for the density and further k-points of its own for the field's response): 1.9 min on 16 vCPUs (Intel Xeon).", "pydefect, finite-size charge corrections, 21 runs: 2 to 4 s each on 4 vCPUs, summing to 49 s.", "Its runs, timed or not, include those on the perfect crystal, and any on an element, but not those behind its hull of competing phases."]}}